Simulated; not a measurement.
{"formula": "LaMoF6", "space_group": "C2/m", "property": "a calculation that gave no result", "of": {"calculation": "magnetocrystalline anisotropy", "settings": {"functional": "r2SCAN", "self-consistent": false}}, "method": {"name": "magnetocrystalline anisotropy, for the crystal as relaxed in r²SCAN+U (U = 2.7 eV on Mo)", "program": "dft"}, "notes": ["The remaining notes are on the crystal's structure and ground state.", "The gap in r²SCAN+U may be too narrow, but a U on Mo or W can also open a gap in a crystal that is really a metal.", "r²SCAN+U can choose the wrong magnetic order, or give one to a crystal that really has none."], "caution": "The crystal's structure or ground state is in some doubt; see the notes after the results.", "structure": {"cell": {"a": 6.661, "b": 6.4, "c": 5.652, "beta": 108.71}, "sites": [["La", "2a", 0, 0, 0], ["Mo", "2d", 0, 0.5, 0.5], ["F", "4i", 0.1828, 0, 0.4461], ["F", "8j", 0.1058, 0.2994, 0.8031]], "relaxed_in": "r²SCAN+U (U = 2.7 eV on Mo)", "starting_structure": "a calculated one from the Alexandria database"}, "ground_state": {"method": "r²SCAN+U", "program": "dft", "energy_above_hull_meV_per_atom": 89, "magnetic_order": "ferromagnetic", "kind_of_order_is_decided_in_this_method": false}, "notes_on_the_results": {"notes": ["The anisotropy is not settled, since second variation couldn't be solved, and self-consistent runs alone aren't made for an order of so low a symmetry. The finest k-mesh has 100 points, with a smearing of 0.05 eV.", "The remaining notes are on the crystal's structure and ground state.", "The magnetic order is undecided, since the lowest states are too close to rank with confidence."]}, "run_times": {"this_calculation": ["r²SCAN single point with force-theorem magnetic anisotropy, stopped by an error (8 atoms, 100 k-points, spin-polarised): 14 s on 16 vCPUs (AMD EPYC).", "r²SCAN single point (8 atoms, 100 k-points, spin-polarised): 22 s on 4 vCPUs (AMD EPYC).", "pymatgen, Ewald sums of magnetic dipoles: 1 s on 4 vCPUs (AMD EPYC).", "Together these used 5.3 vCPU-minutes."]}}